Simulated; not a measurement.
{"formula": "La6Ti3O5Se9", "space_group": "C2/m", "property": "surface energy and work function", "of": {"face": "(1 0 0)", "terminations": ["half a plane of Se, with Se at 0.09 Å and La at 0.93 Å beneath it as cut", "half a plane of Se, with LaSe2 at 2.24 Å beneath it as cut"]}, "method": {"name": "r²SCAN on a slab", "program": "dft", "known_error": "In our r²SCAN tests on four faces of Fe and Ni, work functions were 0.25 to 1.0 eV too low, and Fe's mean surface energy matched measurement; other magnets' are untested."}, "notes": ["The slab was started in the crystal's magnetic order, and no other was tried at the face.", "The surface stress is rough: in our test on one face of a metal, it went from 0.8 to 1.9 N/m with the mesh and the thickness.", "The moments are sizes, for each element's outermost atoms, however deep those lie. Each is within a sphere whose radius is about 0.4 of its atom's shortest bond, so a change in that bond at the face changes the value by that alone.", "The cut leaves half of one plane on each side, and a face that ends in a whole plane can have very different values.", "The cut breaks 13.5 La–Se (3.00 to 3.74 Å) and 1.1 Ti–Se (2.71 Å) bonds per nm², for the two new faces together.", "The slab's two sides differ, so its energy and stress are their means, and any pair of numbers is in the order of the terminations.", "The slab is bare and stoichiometric. A learned potential (PET-OMat) chose its cut and starting positions, from which r²SCAN relaxed it, with its middle held. A reconstruction may have been missed, and no other thickness was tried.", "The remaining notes are on the crystal's structure and ground state.", "Without a U, r²SCAN can turn an insulating sulfide or selenide with moments into a metal, as r²SCAN did GaV₄S₈ in our tests, though most such metals had no gap in HSE06 either.", "r²SCAN can give a metal moments that are too large, or that the real one lacks, and can choose the wrong order."], "values": {"mean_surface_energy_J_per_m2": 0.69, "work_function_eV": [4.87, 4.56], "mean_tensile_surface_stress_averaged_over_directions_N_per_m": 0.3, "outer_atoms_move_out_from_slab_middle_A": [{"Se": 0.03}, {"Se": -0.09}], "moment_within_spheres_of_topmost_atoms_μB": [{"Ti": 0.12}, {"Ti": 0.56}], "their_moment_within_spheres_in_the_crystal_μB": [{"Ti": 0.15}, {"Ti": 0.52}]}, "structure": {"cell": {"a": 44.347, "b": 3.981, "c": 11.156, "beta": 96.85}, "sites": [["La", "4i", 0.0371, 0, 0.7451], ["La", "4i", 0.1375, 0, 0.6555], ["La", "4i", 0.2883, 0, 0.9937], ["La", "4i", 0.289, 0, 0.541], ["La", "4i", 0.3879, 0, 0.9831], ["La", "4i", 0.4597, 0, 0.7478], ["Ti", "2a", 0, 0, 0], ["Ti", "2d", 0, 0.5, 0.5], ["Ti", "4i", 0.1423, 0, 0.3465], ["Ti", "4i", 0.2307, 0, 0.7402], ["O", "4i", 0.0126, 0, 0.1723], ["O", "4i", 0.1726, 0, 0.4666], ["O", "4i", 0.2324, 0, 0.9176], ["O", "4i", 0.2346, 0, 0.5705], ["O", "4i", 0.4887, 0, 0.3293], ["Se", "4i", 0.0401, 0, 0.4737], ["Se", "4i", 0.0909, 0, 0.1893], ["Se", "4i", 0.1559, 0, 0.9411], ["Se", "4i", 0.2283, 0, 0.2353], ["Se", "4i", 0.3099, 0, 0.2828], ["Se", "4i", 0.3368, 0, 0.7725], ["Se", "4i", 0.3858, 0, 0.5469], ["Se", "4i", 0.4071, 0, 0.2504], ["Se", "4i", 0.4602, 0, 0.0289]], "relaxed_in": "r²SCAN", "starting_structure": "a calculated one from the Materials Project", "slab": {"atoms": 92, "thickness_A": 22.0, "surface_cell": {"a": 7.96, "b": 11.16, "gamma": 90.0}}}, "ground_state": {"method": "r²SCAN", "program": "dft", "energy_above_hull_meV_per_atom": 9, "magnetic_order": "ferrimagnetic", "kind_of_order_is_decided_in_this_method": false}, "notes_on_the_results": {"notes": ["Another cut of this face gives 0.76 J/m², as the mean of its two sides.", "The remaining notes are on the crystal's structure and ground state.", "The magnetic order is undecided, since a search that included doubled cells couldn't be completed, and an order in one may lie lower. Within the cell too, the lowest states are too close to rank with confidence."]}, "run_times": {"this_property": ["The learned potential PET-OMat, first guess at the structure, which DFT may not use (46 atoms): 14 s on 4 vCPUs (Intel Xeon).", "The learned potential PET-OMat, screening and relaxations of candidate slabs, 3 runs (at most 96 atoms): from 3.4 min (1 face) to 8.8 min (10 faces) on 16 vCPUs, summing to 16 min.", "r²SCAN relaxation in a fixed cell, 2 runs (46 atoms, spin-polarised, cell with vacuum): 5.5 min (40 k-points, 6 steps) and 6.8 min (20 k-points, 7 steps) on 16 vCPUs (AMD EPYC).", "r²SCAN relaxation in a fixed cell, 3 runs (92 atoms, 20 k-points, spin-polarised, cell with vacuum): from 9.9 min (7 steps) to 15 min (6 steps) on 32 vCPUs (AMD EPYC), summing to 35 min.", "r²SCAN single point, 6 runs (spin-polarised): from 4.8 min (46 atoms, 70 k-points, cell with vacuum) to 12 min (92 atoms, 105 k-points) on 16 vCPUs, summing to 43 min.", "r²SCAN single point, 3 runs (92 atoms, spin-polarised, cell with vacuum): from 7.7 min (35 k-points) to 30 min (42 k-points) on 32 vCPUs, summing to 58 min.", "Together these used 68 vCPU-hours.", "These runs were for 5 cuts of its faces together."]}}